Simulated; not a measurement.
{"film": "amorphous In–Ga oxide (In:Ga = 1:1)", "defect": "one Cl in place of an O", "series": "Cl atoms in place of O in amorphous In–Ga oxide (In:Ga = 1:1), from site to site", "method": "Plane-wave PAW DFT in our DFT code, at the one k-point (¼, ¼, ¼) and at the film's own fixed lattice. r²SCAN found the structures, with the middle of a smooth cutoff at 330 eV in the searches and then at 540 eV. HSE06, DD-PBE0 and HISS are single points at those structures, at 510 eV. DD-PBE0 has 1/ε∞ = 0.275 of exact exchange, by the film's calculated ε∞, and HISS is a double range-separated hybrid. An even number of electrons was relaxed without spin, and then tested for a lower magnetic state in r²SCAN, but not in the hybrids. \"HSE06, relaxed\" is no single point, but has each structure converged again in HSE06. At each charge DFT relaxed starting structures about the site. Where a first round of those gave a form of the wanted sort, with an even number of electrons, a learned potential proposed more. The lowest form of that sort was taken, which needn't be the lowest in the cell. Where hops were searched, it then settled, step by step, into any lower minimum that it reaches with its charge kept, either over less than 0.2 eV or, if that minimum is no hop away, by a way no higher than its lowest hop. The film wasn't annealed about it. At +1 it's the ion Cl⁻ at the chosen O's site, or within 2.5 Å of it. At −1, r²SCAN searched for a form that traps two further electrons on metals, of which one lies within 4.2 Å of that site or of the ion. Where there is none, or the level (+1/−1) lies over the conduction edge, it's a shallow donor as far as this search shows, and any such trap is at most metastable. Its starts had the ion at or beside its site, so that form and level are for an ion that has had no time to diffuse away. Parting into a neutral vacancy and a distant ion is often lower, and is estimated apart, where both were calculated. That adds the vacancy's formation energy to that of the added ion that is its cell's lowest in r²SCAN, with no interaction or barrier. Charge 0 wasn't searched, since all three traps of one electron that we tested gave it to the band in a larger cell. A formation energy has the Fermi level at the same method's conduction edge, counts Cl from ½Cl₂ and O from ½O₂ at rest, and has Kumagai and Oba's correction for a charge's images. A level (q/q′) is the Fermi level at which those charges' lowest forms tie. Unless they say otherwise, levels are counted from the same method's conduction edge in the perfect cell, with its atoms at rest, so a positive one is in the band. The valence edge is that cell's highest filled level, and a level under it means that the holes would rather be in the band. Two charges' forms may lie at different places, and what is calculated from both then includes the energy of that move. The edges are from a 2×2×2 mesh through Γ. Electrons that spread over more than a quarter of the atoms are the band's, and give no value. Atoms' charges and spins, lengths and harmonic wavenumbers are r²SCAN's, the last with all but the defect's own atoms held. A free energy adds the ideal gases, those atoms' modes and an O₂'s spin states, less the chosen O's three modes for each O of the film that those atoms include or replace, and no other change in the film's vibrations or edges. To see whether the glass itself had relaxed, each of r²SCAN's forms was undone and relaxed, which can miss a gain. A form one hop away wasn't, and may include one. It's the end of a hop that was recorded, and others may end lower. In, Ga and Zn count as bonded to O, F or N within 2.65, 2.35 and 2.5 Å, and to Cl within 0.35 more. Two anions are bonded within 2.1 Å, or 2.3 with Cl. A metal's count of O leaves out an added O₂. Its bond to O is broken or made if it passes that length by 0.15 Å on both sides. Coordinates are in Å from the middle of the defect's anions, or from the O that has most of a lone hole, as are a form's distances to the chosen site and to other forms. The film's change leaves out any atom that is added or taken out, with its bonds.", "film's_making": "The film is modelled by 8 cubic, periodic and stoichiometric cells of 180 atoms, with no surface and no hydrogen of their own. A learned potential cooled each from a melt, at 10 K/ps from 1,900 to 700 K, at no pressure. r²SCAN relaxed the cells to zero pressure, though a cube keeps a shear stress of about 1 GPa, and aged them: it put a vacancy (neutral, and +2) or a proton at each O, or a hydride beside each metal atom, relaxed, undid that and relaxed again, and kept any form that was over 0.04 eV lower with no O–O or metal–metal bond. A wider search can still find lower ones. A sputtered or ALD film isn't made so, and its structure may differ.", "known_errors": "At 30 sites of ten such defects in three compositions, r²SCAN's search was repeated with up to twice the starts and other random shakes. Of their 55 forms, 51 kept their energy within 0.05 eV. The other four differed by 0.3 to 0.5 eV (20 to 35% of r²SCAN's mean gap), two each way, so a search can miss a lower form. The two that fell were among the five traps beside F or Cl, so the level (+1/−1) may well be too high, there by 0.15 eV. In cells four times as large, relaxed again in r²SCAN at the lower cutoff and with no new search, 55 formation energies moved by 0.13 eV, and 39 levels by 0.12 (root mean squares; both about 9% of that gap). Those of charged added O, of two holes and of two trapped electrons moved by up to 0.5. At the same structures, 16 r²SCAN levels differed in VASP by 0.04 eV, and 47 formation energies by 0.08 (root mean squares; 3 and 6% of that gap). At 15 sites this defect's formation energy at +1 was higher there, by 0.13 eV (9%) on average, for a reason that we haven't traced. From each method's conduction edge, 27 two-electron levels of added O, and of N, F or Cl in an O's place, lay on average 0.60 eV higher in r²SCAN than in the RPA with G₀W₀'s edge, and 0.42 higher in HSE06 (20 and 14% of G₀W₀'s gap). DD-PBE0's and HISS's differed from the RPA's by 2 and 4% of it (root mean squares).", "lab_check": "No energy or level of this defect in an amorphous film was compared with a measurement, so those and their trends with composition are unchecked. In crystals, the enthalpies of making ZnCl₂, GaCl₃ and InCl₃ from their metals' oxides and Cl₂, with O₂ given off, were compared with measured ones, at 298 K and with r²SCAN's harmonic modes. HSE06's were 0.06 eV off for each Cl (a root mean square; 25% of these small enthalpies), within our bar of 0.2 eV, r²SCAN's 28%, DD-PBE0's 24% and HISS's 9%. HSE06's changes between metals were off by 12% of the measured changes, within our bar of 50%. None has dispersion, which would lower these open crystals, so errors may cancel there. HSE06's gap of amorphous InGaZnO₄ is 21% under measured ones, and DD-PBE0's and HISS's are 8 to 9% over.", "cell": {"atoms": "In36 Ga36 O108", "side_Å": 13.23, "film's_density_g/cm³": 6.02}, "site": "cell 6, site 79 (In3Ga), an O that was chosen at random, apart from its cell's others", "that_O_in_the_perfect_film": {"its_metals_(and_how_many_O_each_has)": "Ga at 2.02 Å (5 O), In at 2.09 Å (5 O), In at 2.17 Å (5 O), In at 2.33 Å (5 O)", "Bader_charge_e": -1.29, "electron's_potential_energy_over_the_mean_at_O_eV": -0.69, "atoms_within_3.5_Å_of_it_xyz": "O 0.00 0.00 0.00; Ga -0.08 -1.53 1.32; In 0.38 -1.21 -1.66; In 1.52 1.10 1.10; In -1.75 1.42 -0.61; O 0.88 -0.33 2.48; O -0.99 -2.46 -0.35; O -2.87 0.29 0.79; O -0.39 2.26 -1.97; O 2.45 1.70 -0.77; O 0.68 2.99 0.96; O -1.64 -1.57 2.28; O -0.90 -0.87 -3.19; O 1.15 -2.91 1.55"}, "cell's_gap_eV": {"r²SCAN": 1.8, "HSE06": 2.84, "DD-PBE0": 3.78, "HISS": 3.79, "HSE06, relaxed": 2.9}, "calculated_static_permittivity_in_the_correction": 12.9, "charges": [{"charge": "+1", "starting_structures": "25", "it_is": "a chloride ion", "its_anions": [{"atom": "Cl", "its_metals_(and_how_many_O_each_has)": "In at 2.53 Å (4 O), In at 2.56 Å (4 O), In at 2.59 Å (5 O)", "Bader_charge_e": -0.65}], "from_the_chosen_site_Å": 0.55, "film's_change": {"furthest_move": "In by 0.88 Å", "move_over_0.5_Å": "1 In", "bonds_broken": "1 In–O", "bonds_made": "1 In–O"}, "atoms_within_3.5_Å_xyz": "Cl 0.00 0.00 0.00; In 1.52 1.08 1.71; In -2.08 1.48 -0.15; In 0.25 -2.06 -1.55; Ga -0.10 -1.92 1.91; O -0.79 -2.68 0.27; O -0.69 2.45 -1.44; O 0.67 -0.42 2.83; O 2.42 1.71 -0.15; O -1.02 -1.01 -2.73; O -2.89 0.25 1.39; O 1.82 -0.70 -2.69; O 0.58 2.91 1.53", "its_own_atoms'_wavenumbers_cm⁻¹": [290, 231, 164], "formation_energy_eV": {"r²SCAN": 2.25, "HSE06": 2.49, "DD-PBE0": 2.87, "HISS": 2.92, "HSE06, relaxed": 2.54}, "of_which_the_images'_correction_in_r²SCAN_eV": 0.08, "to_add_for_a_free_energy_eV": {"against": "1 bar of Cl₂ and 0.2 bar of O₂", "100 °C": -0.03}}, {"charge": "−1", "starting_structures": "47, of which 27 shared their charge with a band, or had no bond to hold it", "it_is": "a chloride ion, with two electrons trapped near it", "its_anions": [{"atom": "Cl", "its_metals_(and_how_many_O_each_has)": "In at 2.60 Å (4 O), In at 2.63 Å (4 O), In at 2.73 Å (6 O)", "Bader_charge_e": -0.69}], "trapped_electrons": {"of_the_highest_filled_level": "In with 4 O has 25% (and gains 0.79 e), In with 4 O has 8% (and gains 0.23 e), In with 4 O has 6% (and gains 0.14 e)", "closest_of_those_metals": "In–In at 3.13 Å, against 3.54 in the perfect film"}, "from_the_chosen_site_Å": 3.47, "film's_change": {"furthest_move": "O by 0.78 Å", "move_over_0.5_Å": "2 O and 1 In", "bonds_made": "3 In–O"}, "atoms_within_3.5_Å_xyz": "Cl 0.00 0.00 0.00; In -1.59 2.06 0.13; In -0.17 -1.64 2.05; O 1.23 0.35 -2.39; In 2.65 0.08 -0.64; O 0.68 -2.76 0.61; O -0.06 2.61 1.45; O -1.42 -1.44 -2.23; O 2.51 0.63 1.54; O -0.02 0.11 3.03; Ga 1.13 1.51 2.42; O -2.05 -2.12 0.92; O -2.69 0.79 1.35; Ga 1.02 2.23 -2.06; In -0.94 -2.99 -0.80; O 2.32 2.15 -0.83; O -0.71 2.69 -1.77; Ga -0.11 -0.69 -3.23; Ga -3.32 -0.83 0.64", "its_own_atoms'_wavenumbers_cm⁻¹": [262, 231, 190], "trapped_electrons'_Kohn–Sham_level_from_the_conduction_edge_eV": {"r²SCAN": -0.81, "HSE06": -1.39, "DD-PBE0": -2.22, "HISS": -1.91, "HSE06, relaxed": -1.41}, "formation_energy_eV": {"r²SCAN": 2.89, "HSE06": 2.72, "DD-PBE0": 2.3, "HISS": 2.44, "HSE06, relaxed": 2.69}, "of_which_the_images'_correction_in_r²SCAN_eV": 0.1, "to_add_for_a_free_energy_eV": {"against": "1 bar of Cl₂ and 0.2 bar of O₂", "100 °C": -0.03}}], "between_the_charges'_forms_in_r²SCAN_Å": {"+1 and −1": 3.6}, "levels_from_the_conduction_edge_eV": {"(+1/−1)": {"r²SCAN": 0.32, "HSE06": 0.12, "DD-PBE0": -0.28, "HISS": -0.24, "HSE06, relaxed": 0.07}}, "stablest_of_these_charges_at_the_conduction_edge,_before_any_hop": {"r²SCAN": "+1", "HSE06": "+1", "DD-PBE0": "−1", "HISS": "−1", "HSE06, relaxed": "+1"}, "those_methods_agree_on_it": false, "formation_energy_of_this_site's_bare_vacancy,_before_any_settling_elsewhere,_by_charge_eV": {"+2": {"r²SCAN": 4.48, "HSE06": 4.67, "DD-PBE0": 5.53, "HISS": 5.81, "HSE06, relaxed": 4.76}, "0": {"r²SCAN": 3.41, "HSE06": 3.2, "DD-PBE0": 3.27, "HISS": 3.66, "HSE06, relaxed": 3.2}}, "energy_of_filling_it_from_½Cl₂,_with_electrons_at_the_conduction_edge_eV": {"from charge 0 to +1": {"r²SCAN": -1.15, "HSE06": -0.72, "DD-PBE0": -0.4, "HISS": -0.74, "HSE06, relaxed": -0.66}, "from charge +2 to +1": {"r²SCAN": -2.23, "HSE06": -2.18, "DD-PBE0": -2.66, "HISS": -2.89, "HSE06, relaxed": -2.22}}, "if_it_parts_into_that_vacancy_and_a_distant_ion": {"added_ions_compared_in_this_cell": 1, "formation_energy_of_the_lowest_at_−1_eV": {"r²SCAN": -0.62, "HSE06": -0.55, "DD-PBE0": -1.03, "HISS": -1.26, "HSE06, relaxed": -0.58}, "its_sum_with_the_neutral_vacancy's_eV": {"r²SCAN": 2.79, "HSE06": 2.66, "DD-PBE0": 2.24, "HISS": 2.39, "HSE06, relaxed": 2.62}, "that_sum_over_the_searched_form_at_−1_eV": {"r²SCAN": -0.1, "HSE06": -0.06, "DD-PBE0": -0.06, "HISS": -0.05, "HSE06, relaxed": -0.07}, "level_(+1/−1)_with_that_sum,_from_the_conduction_edge_eV": {"r²SCAN": 0.27, "HSE06": 0.08, "DD-PBE0": -0.32, "HISS": -0.26, "HSE06, relaxed": 0.04}}, "notes": ["At charge −1 the ion lies 3.5 Å from its site, so that form may be better seen as an added ion near a neutral vacancy.", "In r²SCAN, HSE06 and relaxed HSE06 it's a shallow donor here, unless the ion can leave its site behind, and this form at −1 is at most metastable."], "note_on_the_runs": "A run of rough relaxations has up to four, with the time of all and the steps of the longest.", "run_times": ["rough r²SCAN relaxations of a search, in our DFT code, 30 runs (180 atoms): 144 to 2,122 s each on 4 vCPUs (AMD EPYC, Intel Xeon).", "relaxations with a learned potential, and not DFT (180 atoms): 7 s on one shared H100.", "r²SCAN relaxation and single point, in our DFT code, 3 runs (180 atoms): 306 to 374 s each on 8 vCPUs (AMD EPYC, Intel Xeon).", "single points in HSE06, DD-PBE0, HISS, with the search for lower states, in our DFT code, 2 runs (180 atoms): 40 s each on one H100.", "HSE06 relaxation and single point, in our DFT code, 2 runs (180 atoms): 30 to 35 s each on one H100.", "r²SCAN force constants by finite differences, in our DFT code, 3 runs (180 atoms): 290 to 890 s each on 8 vCPUs (AMD EPYC, Intel Xeon).", "the molecule Cl₂ in each method, with its modes, in our DFT code (2 atoms): 314 s on 8 vCPUs (Intel Xeon).", "the molecule O₂ in each method, in our DFT code (2 atoms): 256 s on 8 vCPUs (AMD EPYC).", "rough r²SCAN relaxations of a search, in our DFT code (180 atoms): 53 s on 8 vCPUs (AMD EPYC).", "single points in HSE06, DD-PBE0, HISS, with the search for lower states, in our DFT code (180 atoms): 57 s on one H200.", "HSE06 relaxation and single point, in our DFT code (180 atoms): 28 s on one H200.", "single points in r²SCAN, HSE06, DD-PBE0, HISS, with the search for lower states, in our DFT code (180 atoms): 139 s on one H200.", "single points in HSE06, with the search for lower states, in our DFT code (180 atoms): 39 s on one H200."]}